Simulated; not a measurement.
{"formula": "Ti3Nb4Mo2", "space_group": "C2/m", "property": "optical response and colour of a metal", "method": {"name": "r²SCAN", "program": "dft", "known_error": "In our tests on 21 metals, its reflectance near 633 nm missed the measured one by 4 percentage points in the median, but by 19 to 28 in copper, TiN and AuAl₂, and in an earlier test by 38 in VN."}, "notes": ["The spectrum is that of independent particles, without local fields or spin–orbit coupling. The free electrons' damping isn't calculated, but taken as 0.1 eV. The transitions between bands are smeared by 0.1 eV, and their lifetimes, which would smooth peaks and dips, are left out.", "A reflectance is a flat surface's at normal incidence, and the colour is that of its mirror reflection in daylight. They and ε are means over polarisations. The film is free-standing and has that mean ε, and the sunlight is AM1.5G. The sphere is far smaller than the wavelength, and a value for a range is a mean over photon energy.", "The lowest plasmon is taken as the first energy at which ε₁ rises through zero with an ε₂ under 2, or under 5 if that zero is sharp. The strongest peak of energy loss can lie far higher. Over 8 eV ε₁ often grazes zero, so the plasmon can be many eV wide, and another zero could have counted. Its energy hasn't been tested against measurement."], "structure": {"cell": {"a": 13.754, "b": 3.225, "c": 7.156, "beta": 104.9}, "sites": [["Ti", "2a", 0, 0, 0], ["Ti", "4i", 0.1208, 0, 0.706], ["Nb", "4i", 0.2142, 0, 0.328], ["Nb", "4i", 0.4507, 0, 0.6534], ["Mo", "4i", 0.3309, 0, 0.9872]], "relaxed_in": "r²SCAN", "starting_structure": "a calculated one from the Alexandria database"}, "values": {"unscreened_plasma_energy_of_free_electrons_eV": 4.32, "least_unscreened_plasma_energy_over_polarisations_eV": 3.25, "polarisation_of_plasmon_and_onset": "in the direction in which the crystal conducts best", "lowest_plasmon_eV": 10.63, "interband_onset_eV": null, "reflectance_percent": {"450 nm": 56, "550 nm": 60, "633 nm": 62, "650 nm": 62}, "permittivity_at_633_nm": {"ε1": -4.6, "ε2": 27}, "interband_ε2": {"0.5 eV": 158, "0.75 eV": 89, "1 eV": 51, "1.25 eV": 37, "1.5 eV": 31, "2 eV": 26, "3 eV": 19, "5 eV": 14}, "plasmonic_quality_−ε1/ε2_at_633_nm": 0.17, "colour_CIELAB": {"L*": 82, "a*": 0, "b*": 4, "C*": 4}, "sunlight_absorbed_by_an_opaque_piece_percent": 33, "daylight_through_a_10_nm_film_percent": 17, "width_of_hyperbolic_range_eV": 0.0, "absorption_of_a_small_sphere_in_water_um2_per_um3": {"400 to 700 nm": 12, "700 to 1350 nm": 3.7}, "mean_interband_ε2_from_800_to_2500_nm": 66}, "ground_state": {"method": "r²SCAN", "program": "dft", "energy_above_hull_meV_per_atom": 58, "magnetic_order": "none"}, "notes_on_the_results": {"notes": ["The free electrons' plasma energy is 4.32 eV (5.4 along b, 4.0 at 18° from c and 3.3 at 33° from a). The plasmon is given for light polarised in the direction in which the crystal conducts best. With the transitions between bands, the lowest plasmon lies at 10.63 eV, where that polarisation's ε₁ rises through zero and ε₂, with the free electrons' part, is 1.1.", "For light polarised in the direction in which the crystal conducts best, the ε₂ of the transitions between bands is already over 1 at 0.3 eV, the lowest energy that is looked at, so no onset is given. A clear window, in which it stays under 1 just above the plasmon, is looked for only where the plasmon lies under 5 eV.", "At 633 nm, depending on the polarisation, the reflectance runs from 60 to 64%, a contrast of 4 points.", "The absorption of a small sphere of it in water has no strong, clear peak between 0.5 and 5 eV, but rises to 32 μm² per μm³ by 5 eV. The sphere's plasmon needs ε₁ near −3.5 and a small ε₂.", "From 3.29 eV to 4.00 eV, ε₁ is negative for one polarisation and positive for another, and that is the widest of several such stretches. But to count as hyperbolic it has to be larger in size than ε₂ in both, and no such range is 0.05 eV wide. Within that stretch it comes nearest at 3.67 eV, where ε is −1.6 + 20i along b and 1.6 + 19i at 26° from c."]}, "run_times": {"this_property": ["r²SCAN single point with independent-particle optics (9 atoms, 450 k-points, 151 bands, k·p interpolation between the k-points): 46 s on 16 vCPUs (AMD EPYC)."]}}